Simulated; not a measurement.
{"formula": "RuPt6Zn", "space_group": "P4/mmm", "property": "magnetic ordering temperature, exchange couplings and magnons", "method": {"name": "r²SCAN linear response, with a classical Monte Carlo", "program": "The DFT code and UppASD 6.0.2"}, "notes": ["The spins are turned slightly, with all the electrons free to relax, and the energy is mapped on E = −Σ J e·e over pairs of unit vectors, so a positive J favours parallel spins.", "The Curie–Weiss temperature is much rougher than an ordering temperature, and can have the wrong sign where couplings compete.", "A coupling's neighbours are the number of such pairs that an atom of its first site has, on average.", "An element's sites are numbered as they come in the structure.", "The values leave out spin–orbit coupling.", "The remaining notes are on the crystal's structure and ground state.", "The magnetic orders were compared without spin–orbit coupling, which is strong on Ru, and can change which is lowest.", "r²SCAN can give a metal moments that are too large, or that the real one lacks, and can choose the wrong order."], "caution": "Some of these results are doubtful; see the notes after them.", "values": {"curie_temperature_K": 311, "mean_field_temperature_K": 607, "curie_weiss_temperature_K": 147, "model_keeps_the_order": true, "magnon_bandwidth_meV": 762, "mean_spins_with_what_they_induce_μB": {"Ru": 2.06, "Pt1": 0.27, "Pt3": 0.34}, "chief_couplings": [{"pair": "Ru–Pt1", "distance_Å": 2.77, "neighbours": 4, "J_meV": 13.3}, {"pair": "Pt3–Pt3", "distance_Å": 2.77, "neighbours": 4, "J_meV": 6.6}, {"pair": "Pt3–Pt3", "distance_Å": 3.89, "neighbours": 1, "J_meV": 1.1}, {"pair": "Ru–Pt3", "distance_Å": 2.77, "neighbours": 8, "J_meV": 16.5}, {"pair": "Ru–Pt3", "distance_Å": 4.8, "neighbours": 16, "J_meV": 1.8}, {"pair": "Pt1–Pt3", "distance_Å": 2.77, "neighbours": 8, "J_meV": 4.2}, {"pair": "Ru–Ru", "distance_Å": 3.92, "neighbours": 4, "J_meV": -12.7}, {"pair": "Ru–Ru", "distance_Å": 5.54, "neighbours": 4, "J_meV": -14.4}]}, "structure": {"cell": {"a": 3.916, "c": 7.811}, "sites": [["Ru", "1a", 0, 0, 0], ["Pt", "1c", 0.5, 0.5, 0], ["Pt", "1d", 0.5, 0.5, 0.5], ["Pt", "4i", 0, 0.5, 0.2509], ["Zn", "1b", 0, 0, 0.5]], "relaxed_in": "r²SCAN", "starting_structure": "a calculated one from the Alexandria database"}, "ground_state": {"method": "r²SCAN", "program": "dft", "energy_above_hull_meV_per_atom": 29, "magnetic_order": "ferromagnetic"}, "notes_on_the_results": {"notes": ["In this calculation it is a metal. The moment on Pt2 (0.20 μB) counts as induced, and not as a spin. Induced moments are by Hirshfeld's partitioning.", "All of one atom's couplings add up to: Ru +173, Pt1 +95.2, Pt3 +88.4 meV. The model fades them out between 12 and 24 Å, and each sum is of the faded ones, though the chief couplings are given whole.", "In the model this order is stable against every small turn, so no spiral, canting or other order lies lower. But the DFT code, with all the couplings that its k-mesh gives and none faded out, warned that the order is unstable. So it is doubtful that the order holds, though the model keeps it.", "Pairs with the small moments of Pt1 and Pt3 carry 80% of the couplings. Such moments change their size as they turn, which the model leaves out, so the temperatures are rough. Couplings that oppose this order cancel 33% of those that favour it. The Monte Carlo's figure is sensitive to errors in that share.", "The magnons are from linear spin-wave theory without anisotropy, and the stiffness D of ħω = Dq² is 886 meV Å², the geometric mean of three principal values that run from 830 to 1000. That is an exchange stiffness A of 11 pJ/m. But the long waves depend too much on distant couplings for that to be given as a value. The higher magnons would be broadened by the electrons' spin flips.", "The response is on a k-mesh of 1,183 points, with a smearing of 0.1 eV.", "A metal's distant couplings converge slowly. In our test on 142 metals of up to 16 atoms, by the force theorem, a k-mesh 1.5 times as fine, with the couplings faded out by 36 Å, changed the mean-field temperature by a median 1%. It changed those stiffnesses and magnon speeds that we would give as values by a median 3%, and one in ten by over 14%, and it reversed the order's stability against small turns in 9 of the metals."]}, "run_times": {"this_property": ["r²SCAN single point (8 atoms, 128 k-points, spin-polarised, light settings): 8 s on 4 vCPUs (AMD EPYC).", "r²SCAN single point with exchange couplings (8 atoms, 1,183 k-points, spin-polarised): 12 min on 16 vCPUs (Intel Xeon).", "UppASD, classical Heisenberg Monte Carlo temperature scan with the model's ground state and spin waves (6 spins and 8,806 couplings per cell, supercells of some thousands of spins): 8.8 min on 4 vCPUs (AMD EPYC).", "Together these used 3.7 vCPU-hours."]}}